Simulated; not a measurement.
{"formula": "Cd2SnSiP4", "space_group": "I-4", "property": "point defect", "of": {"defect": "In on Cd's site", "site": ["Cd", "2a", 0, 0, 0]}, "method": {"name": "r²SCAN supercell at one k-point, searched from several starting structures in PBEsol, corrected for its size, and set against HSE06's band edges", "program": "VASP 6.6.1, with our DFT code for the band edges and the permittivity, and pydefect 0.10.1 for the correction", "known_error": "Twenty donors' levels were 0.15 eV from measured ones on average, but the seven deeper than 0.1 eV were 0.4 off and the worst 1.4; formation energies were 0.5 eV off for Schottky and Frenkel pairs, nearly all in halides, and a like calculation of neutral oxygen vacancies was 0.8 eV off."}, "notes": ["Only the nearest neighbours are listed, so longer bonds may be left out.", "The remaining notes are on the crystal's structure and ground state.", "The gap in r²SCAN is typically 20 to 30% too narrow, by our tests."], "caution": "Some of these results are doubtful; see the notes after them.", "structure": {"cell": {"a": 5.81, "c": 11.054}, "sites": [["Cd", "2a", 0, 0, 0], ["Cd", "2c", 0, 0.5, 0.25], ["Sn", "2b", 0, 0, 0.5], ["Si", "2d", 0, 0.5, 0.75], ["P", "8g", 0.2231, 0.2709, 0.6338]], "relaxed_in": "r²SCAN", "starting_structure": "a calculated one, made by putting other elements into a structure from the Materials Project or the Crystallography Open Database and relaxing it with the learned potential PET-OMat"}, "values": {"host_band_gap_eV": 1.95, "stable_charges": [1, 0], "transition_levels": [{"charges": "+1/0", "above_valence_band_eV": 1.94, "below_conduction_band_eV": 0.01, "kind": "shallow donor"}], "formation_energy_with_fermi_level_at_valence_band_top_eV": {"+1": -0.85, "0": 1.09, "-1": 3.31}, "formation_energy_with_fermi_level_in_mid_gap_eV": 0.12, "growth_for_these_energies": {"favours_the_defect": "most", "chemical_potentials_from_elements_at_0_K_eV": {"In": -0.65, "Cd": -0.5}, "in_equilibrium_with": ["solid CdSnP₂ from the Materials Project", "solid InP from the Materials Project", "solid SnP from our own calculations"]}}, "ground_state": {"method": "r²SCAN", "program": "our DFT code", "energy_above_hull_meV_per_atom": 4, "magnetic_order": "none"}, "notes_on_the_results": {"notes": ["Charges from +1 to −3 were calculated, in a supercell of 48 atoms whose images lie 10.7 Å apart. There, at one mean-value k-point, away from Γ, VASP relaxed 21 defect structures with PBEsol, and then, with r²SCAN, the best at each charge that the defect held. A relaxation stops, often at its first step in the second functional, once it is predicted to gain under 4 meV more in the first or 8 meV in the second, and that gain is counted. One that runs out of steps may have up to 50 meV left. The size correction (after Kumagai and Oba) uses a static permittivity of 12.7 to 13.0 by axis. Of two sites it is on the one that is lowest at a charge of +1, by 0.07 eV in PBEsol. Its other charges were started only there, and on another site its levels may differ.", "Aligned by the mean electrostatic potential, HSE06's valence-band top lies 0.27 eV below r²SCAN's, and its conduction-band bottom 0.11 eV above r²SCAN's, whose gap is 1.57 eV with the supercell's settings. These values leave out spin–orbit coupling, which hardly changes the ground state's gap. Unless it is said below, a deep level stays put while those edges move, so its depth changes by that edge's shift.", "The level (+1/0) is shallow: no deeper state of its electron was found by a search that began in PBEsol, and a hydrogen-like model with a calculated band mass of 0.16 free-electron masses binds it by roughly 0.013 eV. No negative state was found to be stable in the gap (though the crossing (+1/−1) lies only 0.13 eV inside the conduction band).", "At a charge of +1, it has 4 P at 2.55 Å, where Cd had 4 P at 2.56 Å.", "At a charge of −1 it or the atoms near it can rearrange, but the best such structure that was found misses being stable by 0.27 eV where it comes nearest: it has 4 P at 2.57 to 2.62 Å, where Cd had 4 P at 2.56 Å, and lies 0.3 Å off the site, and one Sn atom has moved 0.8 Å towards the defect's site.", "These energies put the crystal 4 meV per atom above its competing phases of other formulas, which is within the functional's error, so it is taken as level with them, which narrows the chemical potentials' range or fixes them.", "At a charge of −3 at least one starting structure didn't settle, or rearranged the whole cell, and is left out.", "With the Fermi level at the valence-band top, the formation energy is 6.12 eV at a charge of −2 and 8.29 eV at −3. By these runs those charges are never stable, and in a larger cell the defect may not keep them.", "With the Fermi level less than 0.85 eV above the valence-band top its energy is below zero, so it would form until it had pushed the Fermi level back."]}, "run_times": {"this_property": ["Our DFT code, r²SCAN single point (8 atoms, 4×4×4 k-mesh): 9 s on 4 vCPUs (AMD EPYC).", "Our DFT code, HSE06 single point with band energies (8 atoms, 4×4×4 k-mesh, bands at 2 k-points): 47 s on 16 vCPUs (AMD EPYC).", "Our DFT code, r²SCAN single point with band energies (8 atoms, 5×5×5 k-mesh, bands at 4 k-points): 9 s on 4 vCPUs (AMD EPYC).", "Our DFT code, r²SCAN DFPT Γ-point phonons, permittivity and Born charges with their ground state (8 atoms, 75 k-points, 7×7×7 k-mesh for the density and further k-points of its own for the field's response): 45 s on 16 vCPUs (AMD EPYC).", "pydefect, finite-size charge corrections, 26 runs: 2 to 4 s each on 4 vCPUs (AMD EPYC), summing to 72 s.", "Its runs, timed or not, include those on the perfect crystal, and any on an element, but not those behind its hull of competing phases."]}}